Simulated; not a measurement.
{"formula": "Ni2Sn2Sb", "space_group": "P2_1/m", "property": "Mössbauer parameters", "of": {"nucleus": "119Sn"}, "method": {"name": "r²SCAN", "program": "dft", "known_error": "In our tests its isomer shifts missed 27 measured ones by 0.12 mm/s on average, and its splittings were typically a quarter off, and too large for tin(II)."}, "notes": ["The parameters are for atoms at rest. Velocities are for the γ ray of 23.87 keV. The splitting has the sign of eQVzz, for the excited level's tabulated quadrupole moment Q of −132 mb (Stone, IAEA, INDC(NDS)-0833, 2021). A site's number counts its element's sites in the structure's order.", "The isomer shift is against CaSnO₃ or SnO₂, from the density at the nucleus by a straight line that is fitted to the measured shifts of 27 sites. How well it ranks similar crystals hasn't been tested.", "Spin–orbit coupling is left out, which can move the gradients at and beside Sn and Sb. In our tests it moved some heavy elements' by next to nothing, and Bi's in Bi₂Se₃ by over half.", "The remaining notes are on the crystal's structure and ground state.", "r²SCAN puts grey tin, the reference for Sn, about 0.1 eV per atom too far below white tin, the metal (against the real difference in Mehl et al., arXiv:2010.07168). So a metal's formation energy can be about 0.1 eV too high for each Sn atom, as our fit to measured intermetallics also finds, with a wide scatter. That changes its energy above the hull only where elemental Sn is a competing phase."], "structure": {"cell": {"a": 5.193, "b": 4.002, "c": 9.104, "beta": 95.61}, "sites": [["Ni", "2e", 0.146, 0.25, 0.4682], ["Ni", "2e", 0.2715, 0.25, 0.1642], ["Sn", "2e", 0.6105, 0.25, 0.3886], ["Sn", "2e", 0.731, 0.25, 0.0406], ["Sb", "2e", 0.958, 0.25, 0.7238]], "relaxed_in": "r²SCAN", "starting_structure": "a calculated one from the Alexandria database"}, "values": {"sites": {"Sn1": {"isomer_shift_mm_per_s": 1.99, "quadrupole_splitting_mm_per_s": 0.81, "Vzz_1e21_V_per_m2": -9.81, "asymmetry": 0.11, "Vzz_axis": "at 17° to its shortest bond (to Ni)"}, "Sn2": {"isomer_shift_mm_per_s": 2.33, "quadrupole_splitting_mm_per_s": -0.44, "Vzz_1e21_V_per_m2": 5.23, "asymmetry": 0.39, "Vzz_axis": "at 64° to its shortest bond (to Ni)"}}, "mean_isomer_shift_mm_per_s": 2.16}, "ground_state": {"method": "r²SCAN", "program": "dft", "energy_above_hull_meV_per_atom": 145, "magnetic_order": "none"}, "notes_on_the_results": {"notes": ["By Löwdin's projections, Sn1's valence shell holds 1.53 s and 2.71 p electrons, of which the p orbital along the axis of Vzz holds 1.00 electrons, and the two across it 0.85 each on average; Sn2's valence shell holds 1.59 s and 2.56 p electrons, of which the p orbital along the axis of Vzz holds 0.82 electrons, and the two across it 0.87 each on average. These counts move charge from anions to cations, so they compare only between sites with like neighbours, and to about 0.03 electron. In our tests an imbalance of under 0.2 electron followed the gradient poorly. In a few test crystals an s electron was worth about +3.6 mm/s of shift, and a p electron −0.4."]}, "run_times": {"this_property": ["r²SCAN single point with electric field gradients, 2 runs (10 atoms): 40 s (960 k-points) and 91 s (2,156 k-points) on 16 vCPUs (Intel Xeon).", "r²SCAN single point (10 atoms, 448 k-points): 12 s on 16 vCPUs (AMD EPYC).", "Together these used 38 vCPU-minutes."]}}